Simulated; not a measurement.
{"formula": "BaYAgTe2S", "space_group": "Cmcm", "property": "orbital make-up of the electronic states", "method": {"name": "r²SCAN+rVV10, with Löwdin's projections of the states", "program": "our DFT code", "known_error": "In our tests on 61 crystals, our DFT code and VASP agreed within 0.05 eV on a centre and 1 point on a share nine times in ten, but another choice of orbitals often changes a share by 10 to 60% of itself, and typically moves a centre by 0.1 eV, or by 0.3 for an early metal's d and 0.7 for a metal's p."}, "notes": ["Our DFT code projects the states on free atoms' orbitals, made orthogonal by Löwdin's method, and our own script averages over energy, so counts and shares are approximate.", "A shell's centre is the mean energy of the middle 80% of its filled states, over all its element's atoms, and its marks are the means around their 10% and 90% points. Its count includes its share of the bonds, so a formally empty shell has one too.", "Energies are from the valence-band top, and states are counted down to −12 eV, or −17 for Ba 5p, Y 4d, Te 5s, Te 5p and S 3p. A shell may have gaps between its marks, so its centre is a mean and needn't be a level. Weight in a distant band can pull a mark far out, and the centre too.", "The shares of the highest filled and the lowest empty state are means over any states that are degenerate with them. Those within 0.3 eV can differ, since a flatter band nearby can outweigh that state.", "The rest of the states lies in shells that aren't named, such as most elements' outer s, or in no orbital, as between the atoms. Most metals' empty p shells aren't projected on, so their neighbours' counts and shares take in part of that weight.", "The empty d shell of Ba is projected on for the shares, and not for the counts.", "The d shells of Ba and Y are wide enough to take in part of the neighbours' states, so their weight in the filled states can be too high.", "These states are calculated without spin–orbit coupling, which would split Ba 5p and Te 5p.", "The remaining notes are on the crystal's structure and ground state.", "r²SCAN+rVV10 puts Cu's and Ag's filled d levels too high, so such a compound's gap is typically 0.6 to 1.1 eV too narrow, and can close.", "With spin–orbit coupling a gap in r²SCAN+rVV10 is usually too narrow, so it needn't be nearer the real one than the gap without."], "structure": {"cell": {"a": 4.404, "b": 14.74, "c": 10.723}, "sites": [["Ag", "4c", 0, 0.4791, 0.25], ["Ba", "4c", 0, 0.7298, 0.25], ["Y", "4a", 0, 0, 0], ["Te", "8f", 0, 0.3577, 0.0528], ["S", "4c", 0, 0.0692, 0.25]], "relaxed_in": "r²SCAN+rVV10", "starting_structure": "a calculated one from the Open Quantum Materials Database"}, "values": {"filled_shells": {"Ag 4d": {"electrons_per_atom": 9.8, "centre_eV": -4.14, "lower_mark_eV": -4.9, "upper_mark_eV": -2.0}, "Ba 5p": {"electrons_per_atom": 6.0, "centre_eV": -13.16, "lower_mark_eV": -13.6, "upper_mark_eV": -12.2}, "Y 4d": {"electrons_per_atom": 1.9, "centre_eV": null, "lower_mark_eV": null, "upper_mark_eV": -1.1}, "Te 5s": {"electrons_per_atom": 1.8, "centre_eV": -10.52, "lower_mark_eV": -11.0, "upper_mark_eV": -8.9}, "Te 5p": {"electrons_per_atom": 4.9, "centre_eV": -2.0, "lower_mark_eV": -4.0, "upper_mark_eV": -0.7}, "S 3p": {"electrons_per_atom": 5.0, "centre_eV": -2.98, "lower_mark_eV": -4.9, "upper_mark_eV": -1.1}}, "shares_within_0.3_eV_of_the_valence_band_top_percent": {"Te 5p": 63, "S 3p": 19, "Ag 4d": 11, "Y 4d": 3, "Ba 5d": 1, "the rest": 3}, "shares_within_0.3_eV_of_the_conduction_band_bottom_percent": {"Y 4d": 53, "Ba 5d": 29, "Te 5p": 5, "S 3p": 3, "Ag 4d": 2, "the rest": 7}, "shares_of_the_highest_filled_state_percent": {"Te 5p": 63, "S 3p": 24, "Ag 4d": 11, "the rest": 2}, "shares_of_the_lowest_empty_state_percent": {"Y 4d": 53, "Ba 5d": 31, "S 3p": 3, "Ag 4d": 3, "Te 5p": 3, "the rest": 8}}, "ground_state": {"method": "r²SCAN+rVV10", "program": "our DFT code", "energy_above_hull_meV_per_atom": 37, "magnetic_order": "none"}, "notes_on_the_results": {"notes": ["Part of Y 4d lies far down, among the s bands, which pull its lower mark down to −9.5 eV, and can pull its centre too, which comes out at −3.00 eV, so neither is given as a value.", "The highest energy at which Ba 5p holds most of the states is −12.95 eV, and the next band begins 0.35 eV above that."]}, "run_times": {"this_property": ["Our DFT code, r²SCAN+rVV10 single point with density of states, 2 runs (12 atoms, 108 k-points, 1,014-point k-mesh for the density of states): 40 to 53 s each on 16 vCPUs (AMD EPYC).", "Of these, the runs added for the analysis of the shells (methods run: r²SCAN+rVV10) used 14 vCPU-minutes.", "Of these, the runs added for the analysis of the band edges (methods run: r²SCAN+rVV10) used 11 vCPU-minutes.", "A calculation may also rest on runs that weren't added for it."]}}